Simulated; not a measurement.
{"formula": "LuYO3", "space_group": "C2", "property": "Pockels effect", "method": {"name": "r²SCAN perturbation theory for χ⁽²⁾, the Raman tensors, the Born charges and the vibrations at Γ, in a clamped cell at 0 K and at low optical frequency", "program": "The DFT code, with our own scripts for combining those by Veithen, Gonze and Ghosez's formula", "known_error": "In our tests on ten bulk crystals with gaps over 1.5 eV in r²SCAN, a main entry was typically 16% from the measured one and 0.6 to 1.3 times it, but three or four times off against films of AlN and GaN, and other entries were rougher."}, "notes": ["r is in Voigt's notation, with x along a, y along b and z normal to both. Symmetry gives the entries that aren't listed, and all change sign in the inverted crystal.", "Each largest value is over all polarisations of the light and directions of the field. The field's sense, which isn't given, is the one that makes r positive, and its parts' signs follow that.", "A field E changes the refractive index n by −n³rE/2.", "The electrons' and the ions' parts are given for the six largest entries only.", "The remaining notes are on the crystal's structure and ground state.", "The gap in r²SCAN is typically 20 to 30% too narrow, by our tests."], "values": {"largest_r_pm_per_V": 0.23, "largest_n3r_pm_per_V": 1.74, "largest_n3r_over_the_permittivity_along_the_field_pm_per_V": 0.14, "of_the_largest_r": {"light_polarised": "at θ = 2° from z and φ = 0° from x", "field": "along b", "electrons_part_pm_per_V": 0.03, "ions_part_pm_per_V": 0.21, "clamped_permittivity_along_the_field": 12.8, "vibrations_that_give_most": [{"frequency_cm-1": 383, "part_pm_per_V": 0.12, "kinetic_energy": "94% on O"}, {"frequency_cm-1": 374, "part_pm_per_V": -0.11, "kinetic_energy": "91% on O"}, {"frequency_cm-1": 282, "part_pm_per_V": 0.11, "kinetic_energy": "85% on O"}]}, "r_pm_per_V": {"r32": -0.23, "r22": -0.12, "r43": -0.09, "r61": 0.07, "r12": 0.06, "r52": -0.01, "r63": -0.01, "r41": 0.01}, "electrons_parts_pm_per_V": {"r32": -0.03, "r22": -0.03, "r43": -0.03, "r61": 0.06, "r12": 0.06, "r52": 0.0}, "ions_parts_pm_per_V": {"r32": -0.21, "r22": -0.09, "r43": -0.07, "r61": 0.01, "r12": 0.01, "r52": -0.01}, "refractive_indices_for_light_polarised": {"along b": 1.95, "at θ = 47° from z and φ = 180° from x": 1.951, "at θ = 43° from z and φ = 0° from x": 1.953}}, "structure": {"cell": {"a": 14.822, "b": 10.485, "c": 10.481, "beta": 135}, "sites": [["Lu", "2a", 0, 0, 0], ["Lu", "2a", 0, 0.4987, 0], ["Lu", "4c", 0.2181, 0.4671, 0.9683], ["Lu", "4c", 0.249, 0.2171, 0.2156], ["Lu", "4c", 0.2491, 0.717, 0.2806], ["Y", "2b", 0, 0.4357, 0.5], ["Y", "2b", 0, 0.9343, 0.5], ["Y", "4c", 0.0009, 0.217, 0.7515], ["Y", "4c", 0.0024, 0.7175, 0.7549], ["Y", "4c", 0.2187, 0.9671, 0.4684], ["O", "4c", 0.0994, 0.3477, 0.9925], ["O", "4c", 0.0989, 0.8472, 0.2039], ["O", "4c", 0.101, 0.0886, 0.4936], ["O", "4c", 0.1016, 0.5882, 0.7109], ["O", "4c", 0.1278, 0.5756, 0.2768], ["O", "4c", 0.1299, 0.3566, 0.4793], ["O", "4c", 0.1302, 0.0733, 0.9791], ["O", "4c", 0.1323, 0.8589, 0.785], ["O", "4c", 0.1407, 0.1195, 0.2578], ["O", "4c", 0.1422, 0.8123, 0.5228], ["O", "4c", 0.1442, 0.616, 0.0255], ["O", "4c", 0.1454, 0.316, 0.7663]], "relaxed_in": "r²SCAN", "starting_structure": "a guess, made by putting other elements into another crystal's structure, and relaxing or resizing it with learned potentials"}, "ground_state": {"method": "r²SCAN", "program": "dft", "energy_above_hull_meV_per_atom": 3, "magnetic_order": "none"}, "notes_on_the_results": {"notes": ["The electrons' response keeps r²SCAN's own gap, which is about 4.4 eV on its k-mesh, though a mesh can miss the band edges. The cell is clamped, as above its acoustic resonances, so the part that a piezoelectric strain adds is left out.", "The product n³r is largest for about the same light and field as r.", "The ratio of n³r to the clamped permittivity along the field is largest for about the same light and field as r."]}, "run_times": {"this_property": ["r²SCAN DFPT Raman tensors and χ⁽²⁾ with their ground state (40 atoms, 2×2×2 k-mesh, 18-point k-mesh for the density and further k-points of its own for the field's response): 15 min on 16 vCPUs (Intel Xeon).", "r²SCAN DFPT Γ-point phonons, permittivity and Born charges with their ground state (40 atoms, 24 k-points, further k-points of its own for the field's response): 6.3 min on 16 vCPUs (AMD EPYC).", "Together these used 5.6 vCPU-hours."]}}